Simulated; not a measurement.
{"formula": "Hf2Au6Zn", "space_group": "C2/m", "property": "plasma frequency and Fermi velocity", "method": {"name": "r²SCAN", "program": "The DFT code and BoltzTraP2 26.3.1", "known_error": "In our tests on 28 metals, its plasma frequencies missed the measured ones by 13% in the median and were mostly too high, most of all in the magnets Fe and FeSn, at 1.7 and 2.6 times the measured."}, "notes": ["BoltzTraP2 interpolated the bands from 1086 irreducible k-points. The sums over the Fermi surface are at 300 K, without spin–orbit coupling. The plasma frequency is Drude's, unscreened. All electrons are taken to have one mean free path λ, which isn't calculated. Correlations that make electrons heavier are left out."], "structure": {"cell": {"a": 4.945, "b": 15.085, "c": 4.949, "beta": 119.25}, "sites": [["Hf", "4g", 0, 0.1626, 0], ["Au", "4i", 0.3294, 0, 0.1725], ["Au", "8j", 0.1675, 0.3337, 0.3311], ["Zn", "2c", 0, 0, 0.5]], "relaxed_in": "r²SCAN", "starting_structure": "a calculated one from the Alexandria database"}, "values": {"plasma_frequency_eV": 4.0, "rms_fermi_velocity_1e5_m_per_s": 5.92, "resistivity_times_mean_free_path_1e-16_ohm_m2": 20.6, "lowest_plasma_frequency_eV": 3.19, "highest_plasma_frequency_eV": 4.67, "resistivity_times_mean_free_path_along_best_axis_1e-16_ohm_m2": 15.9, "resistivity_times_mean_free_path_along_worst_axis_1e-16_ohm_m2": 27.0}, "ground_state": {"method": "r²SCAN", "program": "dft", "energy_above_hull_meV_per_atom": 19, "magnetic_order": "none"}, "notes_on_the_results": {"notes": ["The plasma frequency is 4.67 eV at 8° from a, 4.01 along b and 3.19 at 8° from the normal to the ab plane, with a root mean square of 4.00. On their own k-mesh, these sums have 0.31 states per eV and atom at the Fermi level.", "The resistivity times λ is 15.9 × 10⁻¹⁶ Ω m² at 10° from a, 22.0 along b and 27.0 at 10° from the normal to the ab plane, with a harmonic mean of 20.6."]}, "run_times": {"this_property": ["r²SCAN single point with band energies, 5 runs (9 atoms, 320 k-points): from 13 s (bands at 154 k-points) to 29 s (bands at 320 k-points) on 16 vCPUs (AMD EPYC), summing to 1.9 min.", "BoltzTraP2, band interpolation and Boltzmann transport, 3 runs (9 atoms, 4 bands): from 6 s (154 irreducible k-points) to 10 s (1,086 irreducible k-points) on 4 vCPUs (AMD EPYC), summing to 23 s.", "Together these used 31 vCPU-minutes."]}}